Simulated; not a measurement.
{"formula": "FeScTeO6", "space_group": "P4_2nm", "property": "magnetic ordering temperature, exchange couplings and magnons", "method": {"name": "r²SCAN+U (U = 2.5 eV on Fe) fit to collinear orders' energies, with a classical Monte Carlo", "program": "The DFT code and UppASD 6.0.2", "known_error": "On oxides and fluorides with a U it was mostly too low, and came within a quarter of the measured ordering temperature for 7 of 9 in our first test but only 1 of 11 in a second, where it gave 0.1 to 2 times the measured one, and it was far too high for a ferromagnetic iodide."}, "notes": ["These values belong to the calculated collinear order, which may well not be the real one, and another order would have others.", "The couplings are from the energies of collinear orders, with the relaxed crystal held. 14 runs were made, in cells of up to 36 atoms. The k-meshes have 24 to 75 points.", "The model leaves out anisotropy, which can hold a collinear order against a small gain.", "The Curie–Weiss temperature is much rougher than an ordering temperature, and can have the wrong sign where couplings compete.", "A coupling's neighbours are the number of such pairs that an atom of its first site has, on average.", "With the same couplings, quantum spins S would have mean-field and Curie–Weiss temperatures (S + 1)/S times as large as these classical ones.", "With a U the couplings and magnons may still be too strong. Classical spins order too low, which can hide that in the temperature.", "The values leave out spin–orbit coupling.", "The remaining notes are on the crystal's structure and ground state.", "In our tests on oxides, the gap in r²SCAN with a U missed measured ones by 0.5 eV on average, and was about as often too wide as too narrow.", "r²SCAN+U can choose the wrong magnetic order, or give one to a crystal that really has none."], "caution": "Some of these results are doubtful; see the notes after them.", "structure": {"cell": {"a": 4.687, "c": 9.28}, "sites": [["Fe", "2a", 0, 0, 0], ["Sc", "2a", 0, 0, 0.3291], ["Te", "2a", 0, 0, 0.6646], ["O", "4c", 0.186, 0.186, 0.8241], ["O", "4c", 0.1942, 0.1942, 0.5103], ["O", "4c", 0.2079, 0.2079, 0.1609]], "relaxed_in": "r²SCAN+U (U = 2.5 eV on Fe)", "starting_structure": "a calculated one from the Alexandria database"}, "values": {"neel_temperature_K": null, "mean_field_temperature_K": null, "curie_weiss_temperature_K": -51, "model_keeps_the_order": false, "magnon_bandwidth_meV": null, "mean_spins_with_what_they_induce_μB": {"Fe": 5.0}, "chief_couplings": [{"pair": "Fe–Fe", "distance_Å": 4.69, "neighbours": 4, "spins": "half opposed", "J_meV": -0.17}, {"pair": "Fe–Fe", "distance_Å": 5.7, "neighbours": 4, "spins": "half opposed", "J_meV": -0.63}, {"pair": "Fe–Fe", "distance_Å": 5.7, "neighbours": 4, "spins": "half opposed", "J_meV": -0.1}, {"pair": "Fe–Fe", "distance_Å": 6.63, "neighbours": 2, "spins": "opposed", "J_meV": -4.83}]}, "ground_state": {"method": "r²SCAN+U", "program": "dft", "energy_above_hull_meV_per_atom": 18, "magnetic_order": "antiferromagnetic"}, "notes_on_the_results": {"notes": ["They are fitted to E = −Σ J e·e over pairs of unit vectors, so a positive J favours parallel spins. There are 5 couplings, out to 9.3 Å, which take in those of longer bonds. Of the couplings, 1 is too small to tell from none, and taken as none. The fit has no separate term for 3 bonds within that reach, the shortest at 6.63 Å, so their couplings are either missing or taken in by others. The fit misses the energies by 0.00 meV per spin, where those energies span 11 meV per spin.", "All of one atom's couplings add up to: Fe +9.66 meV. In such a sum each counts as positive where it favours this order. In the model, parallel spins lie 11 meV per spin above this order, with the structure held.", "Cooled in UppASD, the model ends in a spiral or canted state, 0.05 meV per spin below this order. That gain is 1.1% of the cooled state's energy. In that state the Fe–Fe pairs at 5.70 Å that are parallel in this order have a mean cosine of −0.07, and the Fe–Fe pairs at 5.70 Å that are opposed in this order have a mean cosine of −0.07.", "In a classical Monte Carlo (UppASD) the cooled state orders at 3.2 K, against 38 K in mean field. Since that state isn't the collinear order that was calculated, neither of its temperatures is given as a value. In one direction its order has next to no stiffness, since its layers or chains are hardly coupled or since couplings cancel, and a lone layer or chain of such spins never quite orders. So the Monte Carlo's figure is only an estimate: the temperature at which the order spreads across the finite sample that was simulated, or across one of its layers. Whether and where the real crystal orders would depend on its anisotropy and on quantum fluctuations, which are left out."]}, "run_times": {"this_property": ["r²SCAN+U single point, 5 runs (36 atoms, spin-polarised): from 16 s (24 k-points) to 22 s (32 k-points) on 16 vCPUs (AMD EPYC), summing to 96 s.", "r²SCAN+U single point, 9 runs (spin-polarised): from 21 s (18 atoms, 75 k-points) to 46 s (36 atoms, 32 k-points) on 4 vCPUs (AMD EPYC), summing to 5.1 min.", "UppASD, classical Heisenberg Monte Carlo temperature scan with the model's ground state (4 spins and 28 couplings per cell, supercells of some thousands of spins): 53 s on 16 vCPUs (AMD EPYC).", "Together these used 60 vCPU-minutes."]}}